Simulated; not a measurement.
{"formula": "K2NaIrH6", "space_group": "Fm-3m", "property": "electric field gradients and quadrupole couplings", "method": {"name": "r²SCAN", "program": "dft", "known_error": "In our tests on 74 crystals, 83 quadrupole couplings of various elements lay typically 10% from the measured ones, and within 25% four times in five, though small ones can be far off."}, "notes": ["The gradients are for atoms at rest. Vzz is the tensor's principal value of largest size. A coupling is the size of eQVzz/h, for the isotope's tabulated quadrupole moment Q (Stone, IAEA, INDC(NDS)-0833, 2021).", "Spin–orbit coupling is left out, which can move the gradients at and beside Ir. In our tests it moved some heavy elements' by next to nothing, and Bi's in Bi₂Se₃ by over half.", "Our tests had no ²H.", "The remaining notes are on the crystal's structure and ground state.", "The gap in r²SCAN is typically 20 to 30% too narrow, by our tests.", "With spin–orbit coupling a gap in r²SCAN is usually too narrow, so it needn't be nearer the real one than the gap without."], "structure": {"cell": {"a": 8.021}, "sites": [["K", "8c", 0.25, 0.25, 0.25], ["Na", "4a", 0, 0, 0], ["Ir", "4b", 0.5, 0.5, 0.5], ["H", "24e", 0.2903, 0, 0]], "relaxed_in": "r²SCAN", "starting_structure": "a calculated one from the Alexandria database"}, "values": {"sites": {"K": {"Vzz_1e21_V_per_m2": 0.0}, "Na": {"Vzz_1e21_V_per_m2": 0.0}, "Ir": {"Vzz_1e21_V_per_m2": 0.0}, "H": {"Vzz_1e21_V_per_m2": 1.32, "asymmetry": 0.0, "Vzz_axis": "along ⟨100⟩ (towards a neighbouring Ir)", "isotope": "2H", "quadrupole_coupling_size_MHz": 0.091, "highest_NQR_line_MHz": 0.068}}}, "ground_state": {"method": "r²SCAN", "program": "dft", "energy_above_hull_meV_per_atom": 4, "magnetic_order": "none"}, "notes_on_the_results": {"notes": ["Among the atoms of H, Vzz lies along 3 different directions."]}, "run_times": {"this_property": ["r²SCAN single point with electric field gradients (10 atoms, 7×7×7 k-mesh): 5 s on 4 vCPUs (Intel Xeon)."]}}